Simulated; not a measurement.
{"formula": "RhPd2Cu", "space_group": "P4/mmm", "property": "magnetocrystalline anisotropy and orbital moments", "method": {"name": "r²SCAN with spin–orbit coupling, in the projected form, by second variation, summed by tetrahedra", "program": "dft", "known_error": "On 20 ferromagnetic metals in our tests, given their measured structures and orders, it had the measured easy direction for 16 and the anisotropy constant within a factor of two for 10, but another order can reverse its sign. r²SCAN has no unique form for spins that can tilt. On 60 random magnets with small cells, in the DFT code but with smearing, older PAW data and coarser k-meshes, the spin–orbit part in its multicollinear form, which we trust less, differed from the projected form's by a median of 21%, and had the other sign for 6. In the projected form, second variation came within 10% of self-consistent runs for 56 of the 58 of those that had both."}, "notes": ["The anisotropy field is 2K/M, the magnetic hardness is √(K/μ₀M²), and the bound on the energy product is for a coercivity as large as that field.", "The anisotropy is for 0 K, and includes the dipolar energy. We haven't tested the orbital moments against measurements.", "The remaining notes are on the crystal's structure and ground state.", "r²SCAN can give a metal moments that are too large, or that the real one lacks, and can choose the wrong order."], "caution": "Some of these results are doubtful; see the notes after them.", "structure": {"cell": {"a": 2.738, "c": 7.413}, "sites": [["Rh", "1a", 0, 0, 0], ["Pd", "2h", 0.5, 0.5, 0.2611], ["Cu", "1b", 0, 0, 0.5]], "relaxed_in": "r²SCAN", "starting_structure": "a calculated one from the Alexandria database"}, "values": {"anisotropy_constant_MJ_per_m3": 0.27, "anisotropy_energy_meV_per_magnetic_atom": 0.093, "easy_axis": "c", "direction_is_clear_of_the_k_point_error": true, "anisotropy_field_T": 1.7, "magnetic_hardness_parameter": 1.44, "bound_on_the_energy_product_kJ_per_m3": 33, "spin_magnetisation_T": 0.4, "orbital_moments_μB": {"spins along c": {"Rh": 0.103, "Pd": 0.037, "Cu": 0.002}, "spins along [110]": {"Rh": 0.101, "Pd": 0.033, "Cu": 0.002}}}, "ground_state": {"method": "r²SCAN", "program": "dft", "energy_above_hull_meV_per_atom": 58, "magnetic_order": "ferromagnetic"}, "notes_on_the_results": {"notes": ["Spin–orbit coupling is added to the collinear state by second variation. In r²SCAN the spin moments within atomic spheres are Rh 1.23, Pd 0.36, Cu 0.05 μB. The magnetic atoms are taken to be those of Rh.", "The easy axis is c. Spins at right angles to it, along [110], cost 0.093 meV per magnetic atom more, so K = 0.268 MJ/m³, to within about 0.123 from the k-points and how they are summed.", "In meV per magnetic atom, the energy along [110] less that along c is made of +0.109 from spin–orbit coupling in second variation with smearing, −0.005 from removing the smearing and −0.012 from the dipolar fields between the atoms (without a sample's shape). Half the change in each element's spin–orbit energy is Rh +0.630, Pd −0.513, Cu +0.013. That splits what two elements cause together equally between them, and would add up to the first part if second order were exact.", "Orbital moments are means over a site's atoms, projected on orthogonalised (Löwdin) atomic orbitals, in second variation, and positive where parallel to the atom's spin.", "The elements' parts nearly cancel, so second variation may be far off a self-consistent result.", "The dipolar part is summed over the spin density of the run without spin–orbit coupling. It leaves out each atom's field on itself, taking an atom to be all the points that lie nearest to it.", "In its projected form, r²SCAN sees the spin density only along the direction that is being tested, so a tilt of the spins away from that direction has no exchange field.", "The finest k-mesh has 26,460 points. The directions' energies are summed on it by tetrahedra, which have no smearing but converge more slowly with the k-mesh. The density, the spin and orbital moments and the elements' shares have a Gaussian smearing of 0.1 eV. The PAW data and the cutoff, of 495 eV, are the defaults of the DFT code.", "The remaining notes are on the crystal's structure and ground state.", "The ground state leaves out spin–orbit coupling, which is strong on Rh, and can change or remove the moments, and with them the order and any gap."]}, "run_times": {"this_property": ["r²SCAN single point (4 atoms, 980 k-points, spin-polarised): 10 s on 4 vCPUs (Intel Xeon).", "NumPy and SciPy, dipolar sum over the spin density: 1 s on 4 vCPUs (Intel Xeon).", "r²SCAN single point with force-theorem magnetic anisotropy, continued from the converged state, 2 runs (4 atoms, 980 k-points, spin-polarised): 86 s (7,840-point k-mesh for the non-self-consistent bands) and 2.9 min (26,460-point k-mesh for the non-self-consistent bands) on 4 vCPUs (Intel Xeon).", "Together these used 18 vCPU-minutes."]}}